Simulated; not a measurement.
{"formula": "BaHfF6", "space_group": "Cmme", "property": "phonon spectrum", "method": {"name": "harmonic phonons by finite displacements in r²SCAN", "program": "Our DFT code for the forces and phonopy 4.13 for the interpolation, with our own scripts for the force constants and sums", "known_error": "In our tests of r²SCAN, 11 of 136 crystals with a measured structure had an imaginary mode, and in 7 crystals whose lowest mode was at 20i to 73i cm⁻¹, VASP's lay within 9 cm⁻¹ of it."}, "notes": ["The force constants are from frozen waves at 6 distinct wavevectors, on a superlattice that is at least 10 Å across.", "The LO–TO splitting is from Born charges and ε∞ found by perturbation theory in our DFT code with r²SCAN.", "The zone's boundary is listed only where a wave doubles the cell.", "The dispersion's lines are in the reciprocal axes of the conventional cell, and run from Γ up to the wave that doubles the primitive cell. A point with * is interpolated, which is least sure for the lowest branches, and can make a real mode imaginary. At ζ = 0 the longitudinal modes have their shift for that direction.", "A negative frequency is an imaginary one.", "Wavevectors q are in the reciprocal axes of the conventional cell. After ≡ comes the shortest equivalent one.", "The values leave out spin–orbit coupling.", "The remaining notes are on the crystal's structure and ground state.", "The gap of a halide in r²SCAN is typically 25 to 35% too narrow, by our tests.", "With spin–orbit coupling a gap in r²SCAN is usually too narrow, so it needn't be nearer the real one than the gap without."], "caution": "Some of these results are doubtful; see the notes after them.", "structure": {"cell": {"a": 7.578, "b": 11.487, "c": 5.459}, "sites": [["Ba", "4g", 0, 0.25, 0.4375], ["Hf", "4a", 0.25, 0, 0], ["F", "8m", 0, 0.0656, 0.1571], ["F", "16o", 0.1922, 0.1259, 0.7525]], "relaxed_in": "r²SCAN", "starting_structure": "a calculated one from the Materials Project"}, "values": {"has_imaginary_modes": null, "highest_frequency_cm-1": 568, "optical_frequencies_at_gamma_cm-1": [-8, 64, 82, 91, 94, 100, 102, 117, 120, 122, 128, 145, 146, 152, 162, 168, 181, 182, 201, 203, 206, 210, 212, 226, 248, 282, 284, 284, 299, 327, 352, 359, 359, 386, 386, 425, 442, 444, 454, 462, 465, 497, 500, 563, 565], "frequencies_at_zone_boundary_cm-1": {"q = (1, 0, 1/2) ≡ (0, 1, 1/2)": [42, 47, 48, 68, 87, 90, 94, 95, 101, 102, 114, 123, 130, 130, 141, 143, 154, 160, 161, 165, 186, 197, 206, 210, 226, 230, 236, 239, 252, 298, 300, 305, 343, 349, 353, 368, 380, 388, 432, 440, 456, 459, 463, 497, 499, 520, 554, 564], "q = (1, 0, 0) ≡ (0, 1, 0)": [44, 58, 62, 71, 89, 91, 91, 97, 98, 107, 108, 108, 109, 133, 135, 144, 152, 152, 159, 180, 187, 192, 193, 208, 228, 234, 240, 241, 274, 283, 300, 308, 338, 344, 364, 369, 378, 379, 421, 444, 444, 451, 456, 501, 516, 559, 562, 568], "q = (0, 0, 1/2)": [48, 63, 66, 84, 88, 94, 102, 104, 113, 119, 123, 126, 130, 139, 148, 154, 155, 164, 165, 177, 180, 182, 184, 201, 203, 223, 224, 238, 277, 285, 303, 306, 325, 330, 351, 378, 382, 391, 429, 436, 448, 449, 474, 499, 513, 547, 561, 564], "q = (1/2, 1/2, 0)": [53, 53, 63, 63, 63, 63, 99, 99, 109, 109, 117, 117, 132, 132, 138, 138, 162, 162, 165, 165, 198, 198, 216, 216, 234, 234, 250, 250, 276, 276, 281, 281, 342, 342, 373, 373, 384, 384, 428, 428, 455, 455, 486, 486, 510, 510, 566, 566], "q = (1/2, 1/2, 1/2)": [62, 62, 73, 73, 97, 97, 104, 104, 109, 109, 123, 123, 128, 128, 139, 139, 160, 160, 174, 174, 191, 191, 218, 218, 221, 221, 251, 251, 255, 255, 292, 292, 338, 338, 365, 365, 386, 386, 435, 435, 450, 450, 492, 492, 507, 507, 563, 563]}, "dispersion_cm-1": {"(ζ, 0, 0)": {"ζ = 0": [-8, 0, 0, 0, 64, 87, 91, 94, 100, 102, 119, 120, 122, 128, 145, 146, 152, 168, 181, 182, 201, 203, 206, 210, 212, 226, 248, 282, 284, 284, 297, 299, 327, 352, 359, 359, 386, 425, 437, 442, 444, 454, 462, 484, 497, 500, 563, 565], "ζ = 1/2*": [37, 41, 45, 69, 81, 89, 97, 97, 101, 104, 111, 126, 129, 134, 136, 147, 151, 160, 167, 169, 188, 209, 215, 222, 223, 236, 238, 268, 268, 276, 282, 300, 327, 350, 367, 373, 384, 401, 421, 442, 446, 447, 469, 499, 510, 511, 563, 568], "ζ = 1": [44, 58, 62, 71, 89, 91, 91, 97, 98, 107, 108, 108, 109, 133, 135, 144, 152, 152, 159, 180, 187, 192, 193, 208, 228, 234, 240, 241, 274, 283, 300, 308, 338, 344, 364, 369, 378, 379, 421, 444, 444, 451, 456, 501, 516, 559, 562, 568]}, "(0, ζ, 0)": {"ζ = 0": [-8, 0, 0, 0, 64, 82, 91, 94, 100, 102, 117, 122, 128, 138, 145, 146, 162, 168, 179, 181, 182, 201, 203, 206, 210, 213, 226, 248, 282, 284, 284, 304, 350, 352, 359, 359, 386, 386, 425, 442, 454, 462, 465, 497, 500, 557, 563, 565], "ζ = 1/2*": [24, 42, 50, 66, 67, 73, 92, 92, 103, 106, 108, 118, 128, 132, 134, 140, 157, 162, 175, 181, 187, 192, 197, 206, 222, 226, 231, 244, 280, 283, 289, 306, 347, 350, 357, 364, 382, 383, 429, 433, 453, 456, 461, 500, 508, 558, 564, 565], "ζ = 1": [44, 58, 62, 71, 89, 91, 91, 97, 98, 107, 108, 108, 109, 133, 135, 144, 152, 152, 159, 180, 187, 192, 193, 208, 228, 234, 240, 241, 274, 283, 300, 308, 338, 344, 364, 369, 378, 379, 421, 444, 444, 451, 456, 501, 516, 559, 562, 568]}, "(0, 0, ζ)": {"ζ = 0": [-8, 0, 0, 0, 64, 82, 91, 94, 100, 116, 117, 120, 122, 128, 146, 152, 162, 168, 176, 181, 182, 202, 203, 206, 210, 212, 226, 248, 282, 284, 298, 299, 327, 352, 359, 380, 386, 386, 425, 442, 444, 462, 465, 497, 500, 554, 563, 565], "ζ = 1/4*": [29, 45, 54, 54, 75, 92, 96, 98, 110, 111, 119, 126, 131, 133, 142, 143, 162, 167, 171, 180, 181, 197, 201, 203, 207, 209, 224, 245, 280, 283, 302, 302, 326, 337, 365, 373, 383, 389, 431, 435, 447, 454, 471, 498, 507, 550, 562, 565], "ζ = 1/2": [48, 63, 66, 84, 88, 94, 102, 104, 113, 119, 123, 126, 130, 139, 148, 154, 155, 164, 165, 177, 180, 182, 184, 201, 203, 223, 224, 238, 277, 285, 303, 306, 325, 330, 351, 378, 382, 391, 429, 436, 448, 449, 474, 499, 513, 547, 561, 564]}}, "density_of_states": {"bin_width_cm-1": 40, "percent_of_modes": [1, 8, 14, 12, 10, 10, 5, 5, 5, 7, 3, 7, 6, 2, 4], "percent_imaginary": "<0.1"}, "mean_frequency_cm-1": null, "zero_point_energy_meV_per_atom": null, "vibrational_entropy_J_per_K_mol_atoms": null, "isochoric_heat_capacity_J_per_K_mol_atoms": null}, "ground_state": {"method": "r²SCAN", "program": "our DFT code", "energy_above_hull_meV_per_atom": 9, "magnetic_order": "none"}, "notes_on_the_results": {"notes": ["It isn't settled whether any mode is imaginary. The lowest calculated mode is 8i cm⁻¹ at Γ. That mode's stiffness is within the calculation's noise of zero. It has 95% of its kinetic energy on F. F moves furthest.", "The optical frequencies at Γ are without the shift of the longitudinal modes, which takes none above the highest.", "The sums over the modes don't count as values, since they need every mode to be real, which is in doubt. With every imaginary mode taken as a real one of the same size, the sums over the zone give a mean frequency of 254 cm⁻¹, a zero-point energy of 47.3 meV per atom, and at 298 K an entropy of 27.0 and a heat capacity of 21.4 J/(K·mol of atoms). The lowest gap in the spectrum runs from 308 to 324 cm⁻¹.", "The remaining notes are on the crystal's structure and ground state.", "The crystal lies 9 meV per atom above another structure of this formula, one built by analogy with a form of BaZrF₆, in space group P2_1/c."]}, "run_times": {"this_property": ["Our DFT code, r²SCAN single point, 15 runs (16 atoms, 64 k-points): 15 to 26 s each on 4 vCPUs (AMD EPYC), summing to 5.2 min.", "Our DFT code, r²SCAN single point, 45 runs (32 atoms, 32 k-points): 14 to 20 s each on 16 vCPUs (AMD EPYC), summing to 13 min.", "Our DFT code, r²SCAN DFPT permittivity and Born charges with their ground state (16 atoms, 48 k-points, further k-points of its own for the field's response): 11 s on 16 vCPUs (AMD EPYC).", "phonopy, phonon spectrum and thermal properties from given force constants (16 atoms): 4 s on 4 vCPUs (AMD EPYC).", "phonopy, phonon density of states from given force constants (16 atoms): 3 s on 4 vCPUs (AMD EPYC).", "phonopy, phonon dispersion from given force constants (16 atoms): 2 s on 4 vCPUs (AMD EPYC).", "Together these used 3.8 vCPU-hours."]}}